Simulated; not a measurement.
{"formula": "Y3ScAs4", "space_group": "Cmmm", "property": "Bader charges", "method": {"name": "r²SCAN, with Bader's analysis of the density", "program": "our DFT code", "known_error": "In our tests on over 100 crystals, our DFT code's and VASP's mean charges of an element differed by 0.01 e in the median, and by about 0.3 e at most, in perchlorates, where our DFT code's match a calculation with all the electrons."}, "notes": ["A Bader charge is not an oxidation state: in a salt it's usually smaller, and in an alloy it also counts how the atoms share the space.", "Our own script averages the atoms' charges, and gives any maximum of the density on a bond between two like atoms of a non-metal or metalloid to those atoms.", "Electrons between the atoms, as in an electride, count as an atom's unless the density has a maximum there."], "values": {"mean_charges_e": {"Y": 1.82, "Sc": 1.71, "As": -1.79}, "mean_basin_volumes_Å3": {"Y": 15.4, "Sc": 11.7, "As": 32.9}}, "structure": {"cell": {"a": 8.118, "b": 11.484, "c": 4.063}, "sites": [["Y", "2a", 0, 0, 0], ["Y", "4f", 0.25, 0.25, 0.5], ["Sc", "2b", 0.5, 0, 0], ["As", "4h", 0.2597, 0, 0.5], ["As", "4i", 0, 0.2548, 0]], "relaxed_in": "r²SCAN", "starting_structure": "a calculated one from the Alexandria database"}, "ground_state": {"method": "r²SCAN", "program": "our DFT code", "energy_above_hull_meV_per_atom": 20, "magnetic_order": "none"}, "run_times": {"this_property": ["Our DFT code, r²SCAN single point with Bader charges (8 atoms, 432 k-points): 22 s on 4 vCPUs (AMD EPYC)."]}}